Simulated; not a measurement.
{"material": "amorphous Si₇₀Al₂₂Ba₈ oxynitride with 44% N", "family": "silicate glasses and oxynitrides", "design": {"base": "Si", "second": "Ba", "second_percent": 8, "third": "Al", "third_percent": 22, "fourth": null, "fourth_percent": 0, "nitrogen": 44}, "nominal_atomic_percent": {"Al": 8.86, "Ba": 3.22, "N": 26.28, "O": 33.45, "Si": 28.18}, "method": "One cell of this glass, which learned potentials quenched from the melt and DFT then relaxed. One cell's values scatter about the glass's. Springs kept the hot anions from pairing. So fast a quench leaves more disorder than a real glass has, and the composition may really crystallise or unmix. VASP then calculated the cells in r²SCAN+rVV10 at one k-point, without spin. A cell counts as relaxed if no force is over 0.15 eV/Å. A learned potential proposes how the ions follow a strain or a field, and directions in which it slides are pinned. That can leave one cell's modulus a fifth too high. The moduli are Voigt's averages, an upper bound. Neighbours are counted within 1.32 times the cation's usual distance to its three nearest anions, and their means are over the cations. The mean bond length averages each kind of bond's median. The formation energy is from the elements' crystals and molecules, whose runs had their own cutoff and k-meshes, with no correction. The electrons' responses are plain r²SCAN's. The spectrum is of independent electrons on a finer mesh, with the empty bands raised by HSE06's shift. Tauc's line is fitted where α is 30,000 to 200,000 per cm, and no gap is given where it ends well below the cells' lowest transitions. The index is at 633 nm, from ε∞ in a finite field, with that spectrum's dispersion.", "check_against_measurements": {"summary": "Against measurements on dense films and bulk glasses of oxides and oxynitrides, this method's mean error, and its root-mean-square error in a change, were: density 1% low and 5% (45 cases); Young's modulus 18% low and 21% (29 cases); index 1% high and 3% (34 cases); dielectric constant κ 3% low and 37% (76 cases); Tauc gap 13% low and 23% (31 cases, and 1 with no value). Over amorphous materials of all sorts, they were 1% high and 2% for 50 bond lengths, and 1% high and 13% for 53 coordination numbers. No formation energy or thermal conductivity was compared.", "properties": {"density": {"bar": "met", "least_change_taken_as_resolved": "12%"}, "Young's modulus": {"bar": "missed, with an error in a change of 21% (23% among films), against a bar of 11% and 64% for predicting no change", "least_change_taken_as_resolved": "26%"}, "refractive index": {"bar": "missed, with an error in a change of 4.1% among films, against a bar of 3.5% and 19% for predicting no change", "least_change_taken_as_resolved": "7%"}, "dielectric constant κ": {"bar": "missed, with an error in a change of 37% (45% among films), against a bar of 15% and 90% for predicting no change", "least_change_taken_as_resolved": "45%"}, "Tauc gap": {"bar": "missed, with an error in a change of 23%, against a bar of 9% and 39% for predicting no change", "least_change_taken_as_resolved": "26%"}, "mean bond length": {"bar": "missed, with an error in a change of 2.7% among films, against a bar of 2% and 22% for predicting no change", "least_change_taken_as_resolved": "4%"}, "mean coordination number": {"bar": "missed, with an error in a change of 13% (15% among films), against a bar of 10% and 69% for predicting no change", "least_change_taken_as_resolved": "17%"}}}, "atoms_in_the_cell": {"Al": 9, "Ba": 3, "N": 27, "O": 34, "Si": 29}, "density_g_per_cm3": 3.156, "youngs_modulus_gpa": 153.59, "mean_coordination": 4.488, "mean_bond_length_angstrom": 1.916, "formation_energy_ev_per_atom": -2.18, "static_dielectric_constant": 7.875, "refractive_index": 1.778, "tauc_gap_ev": 5.433, "bulk_modulus_gpa": 104.604, "shear_modulus_gpa": 61.178, "electronic_dielectric_constant": 3.096, "hse06_gap_between_levels_at_gamma_ev": 4.867, "failures": [], "structure_from_the_learned_potential": {"cubic_cell_side_angstrom": 10.807, "positions_angstrom": {"Al": [[6.718, 9.532, 0.819], [0.686, 6.937, 9.426], [1.77, 5.221, 5.283], [7.997, 8.735, 7.063], [0.771, 4.866, 1.198], [0.054, 3.908, 7.457], [4.817, 1.935, 2.006], [7.993, 7.339, 9.567], [1.035, 8.816, 3.039]], "Ba": [[3.238, 4.743, 9.228], [6.784, 3.322, 4.843], [9.043, 1.256, 2.018]], "N": [[4.784, 8.027, 4.226], [6.505, 6.095, 5.485], [5.431, 4.624, 10.708], [3.025, 1.539, 1.769], [5.557, 6.223, 2.245], [7.144, 2.765, 9.321], [1.478, 1.314, 4.155], [1.647, 9.091, 10.524], [7.604, 7.433, 3.689], [8.406, 2.25, 6.595], [3.434, 10.328, 3.498], [0.87, 10.39, 2.092], [9.172, 7.772, 5.911], [1.679, 7.866, 8.169], [6.393, 7.958, 10.463], [0.045, 0.69, 6.57], [2.244, 0.085, 8.267], [7.917, 5.405, 10.011], [9.966, 4.497, 0.35], [2.554, 8.04, 2.307], [0.715, 9.438, 4.774], [4.028, 9.516, 9.196], [1.117, 6.956, 5.362], [3.922, 7.274, 10.763], [5.226, 8.957, 1.73], [1.342, 6.396, 0.276], [7.324, 0.093, 10.522]], "O": [[3.436, 8.459, 6.394], [9.534, 0.512, 4.549], [0.852, 2.626, 8.294], [2.636, 3.917, 4.564], [4.927, 7.008, 8.255], [9.958, 10.177, 10.711], [7.597, 7.009, 7.858], [8.468, 9.085, 8.856], [2.787, 5.752, 6.689], [5.307, 0.953, 8.733], [2.446, 2.067, 6.539], [9.314, 3.868, 8.383], [7.473, 4.368, 1.777], [9.017, 5.34, 4.663], [10.206, 7.915, 3.245], [0.371, 5.26, 8.622], [5.8, 0.896, 3.144], [8.191, 10.374, 6.588], [3.284, 1.782, 9.907], [1.865, 3.622, 0.492], [8.199, 9.256, 1.79], [0.402, 4.86, 3.034], [0.249, 4.211, 5.686], [5.161, 3.566, 2.541], [8.735, 6.733, 1.372], [6.169, 8.391, 6.616], [6.133, 4.884, 7.948], [4.142, 1.894, 4.672], [0.964, 1.12, 0.014], [9.742, 6.872, 9.558], [5.581, 1.751, 0.509], [9.155, 1.065, 8.885], [5.147, 10.43, 5.546], [9.341, 3.029, 3.706]], "Si": [[6.582, 4.414, 9.509], [8.179, 6.654, 5.085], [8.425, 2.418, 8.247], [8.51, 5.201, 0.854], [0.345, 0.26, 4.942], [4.847, 8.059, 9.517], [2.293, 9.28, 8.902], [5.992, 6.907, 3.846], [9.662, 5.102, 9.551], [10.634, 8.034, 5.099], [5.293, 7.397, 1.002], [8.688, 7.898, 2.5], [3.796, 0.446, 9.023], [4.87, 8.835, 5.741], [2.371, 7.673, 0.646], [1.325, 1.305, 7.486], [0.703, 10.355, 0.395], [2.258, 2.065, 0.358], [4.687, 0.427, 4.231], [6.323, 1.393, 9.972], [2.264, 7.328, 6.639], [5.808, 4.638, 1.529], [10.164, 4.284, 4.157], [9.121, 0.788, 6.177], [2.601, 2.371, 4.962], [2.179, 0.509, 2.788], [8.737, 10.5, 9.665], [3.978, 8.833, 2.89], [6.172, 6.457, 7.25]]}}, "structure_relaxed_by_dft": {"cubic_cell_side_angstrom": 10.795, "positions_angstrom": {"Al": [[6.709, 9.515, 0.827], [0.676, 6.932, 9.41], [1.769, 5.223, 5.277], [7.984, 8.72, 7.062], [0.773, 4.865, 1.191], [0.046, 3.912, 7.445], [4.816, 1.924, 2.009], [7.982, 7.324, 9.557], [1.032, 8.8, 3.043]], "Ba": [[3.226, 4.751, 9.205], [6.787, 3.326, 4.815], [9.027, 1.236, 2.021]], "N": [[4.786, 8.024, 4.233], [6.494, 6.093, 5.481], [5.413, 4.623, 10.702], [3.03, 1.524, 1.751], [5.544, 6.209, 2.254], [7.14, 2.758, 9.317], [1.478, 1.32, 4.146], [1.658, 9.088, 10.513], [7.598, 7.418, 3.685], [8.394, 2.25, 6.578], [3.438, 10.321, 3.502], [0.872, 10.376, 2.095], [9.158, 7.756, 5.915], [1.674, 7.856, 8.161], [6.386, 7.949, 10.448], [0.042, 0.694, 6.56], [2.247, 0.09, 8.251], [7.905, 5.395, 10.008], [9.958, 4.479, 0.348], [2.551, 8.029, 2.311], [0.707, 9.43, 4.77], [4.03, 9.511, 9.175], [1.116, 6.949, 5.361], [3.915, 7.272, 10.746], [5.22, 8.933, 1.736], [1.327, 6.402, 0.275], [7.315, 0.084, 10.508]], "O": [[3.422, 8.468, 6.391], [9.52, 0.509, 4.536], [0.839, 2.632, 8.289], [2.633, 3.924, 4.552], [4.912, 6.994, 8.242], [9.958, 10.167, 10.691], [7.584, 6.995, 7.855], [8.467, 9.074, 8.844], [2.802, 5.751, 6.675], [5.311, 0.96, 8.709], [2.446, 2.074, 6.535], [9.278, 3.888, 8.345], [7.46, 4.361, 1.782], [9.006, 5.324, 4.665], [10.197, 7.9, 3.245], [0.375, 5.253, 8.611], [5.812, 0.895, 3.151], [8.179, 10.356, 6.581], [3.286, 1.797, 9.875], [1.874, 3.626, 0.496], [8.199, 9.247, 1.789], [0.397, 4.854, 3.023], [0.248, 4.202, 5.676], [5.151, 3.551, 2.542], [8.731, 6.721, 1.37], [6.163, 8.382, 6.62], [6.125, 4.87, 7.946], [4.139, 1.898, 4.66], [0.966, 1.127, 0.016], [9.725, 6.863, 9.533], [5.569, 1.743, 0.507], [9.143, 1.066, 8.87], [5.14, 10.428, 5.561], [9.322, 3.02, 3.697]], "Si": [[6.567, 4.401, 9.508], [8.17, 6.64, 5.086], [8.406, 2.419, 8.227], [8.507, 5.184, 0.858], [0.347, 0.263, 4.934], [4.844, 8.05, 9.502], [2.295, 9.272, 8.888], [5.987, 6.9, 3.848], [9.648, 5.091, 9.537], [10.62, 8.025, 5.107], [5.285, 7.377, 1.002], [8.682, 7.883, 2.502], [3.798, 0.449, 8.999], [4.865, 8.83, 5.745], [2.367, 7.667, 0.648], [1.318, 1.311, 7.481], [0.713, 10.347, 0.399], [2.267, 2.069, 0.349], [4.691, 0.428, 4.239], [6.32, 1.387, 9.963], [2.26, 7.326, 6.63], [5.793, 4.632, 1.535], [10.153, 4.273, 4.149], [9.105, 0.786, 6.165], [2.597, 2.377, 4.954], [2.183, 0.509, 2.782], [8.732, 10.489, 9.653], [3.973, 8.821, 2.895], [6.161, 6.439, 7.244]]}}, "run_times": ["melt and quench on the learned potential PET-MAD-S 1.6 (with VASP's single points, to correct its pressure), 6 runs (97 to 104 atoms): 5,340 to 6,027 s each on 4 vCPUs (AMD EPYC).", "r²SCAN+rVV10 relaxation in VASP, 6 runs (97 to 104 atoms): 294 to 1,222 s each on 16 vCPUs (AMD EPYC, Intel Xeon).", "r²SCAN response to a field in VASP, 4 runs (102 to 104 atoms): 667 to 1,796 s each on 16 vCPUs (AMD EPYC, Intel Xeon).", "r²SCAN+rVV10 force constants in VASP, 4 runs (102 to 104 atoms): 438 to 571 s each on 16 vCPUs (AMD EPYC, Intel Xeon).", "r²SCAN+rVV10 elastic constants in VASP, 6 runs (97 to 104 atoms): 753 to 1,281 s each on 16 vCPUs (AMD EPYC, Intel Xeon).", "HSE06 levels in VASP, 4 runs (102 to 104 atoms): 128 to 198 s each on 16 vCPUs (AMD EPYC, Intel Xeon).", "r²SCAN optical spectrum in VASP, 4 runs (102 to 104 atoms): 458 to 888 s each on 16 vCPUs (AMD EPYC, Intel Xeon)."]}